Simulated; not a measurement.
{"formula": "C14H18O4", "space_group": "P2_1", "property": "band gap", "method": {"name": "HSE06, without phonons or spin–orbit coupling, but for the values that name the coupling", "program": "dft", "known_error": "In our tests on crystals of molecules or rare-gas atoms, HSE06's gap was 2 to 4.6 eV narrower than our G₀W₀'s and 3.8 narrower than one measured band gap, though 0.3 above one edge of absorption."}, "notes": ["Coordinates of k are in the reciprocal axes of the conventional cell."], "values": {"band_gap_eV": 4.37, "gap_type": "direct", "valence_top_at": "zone-boundary point k = (0.5, 0, 0)", "conduction_bottom_at": "zone-boundary point k = (0.5, 0, 0)", "least_direct_gap_eV": 4.37, "band_gap_with_spin_orbit_eV": 4.37}, "structure": {"cell": {"a": 8.07, "b": 9.519, "c": 8.171, "beta": 100.89}, "sites": [["C", "2a", 0.0288, 0, 0.1954], ["C", "2a", 0.0556, 0.9295, 0.9102], ["C", "2a", 0.0593, 0.6859, 0.482], ["C", "2a", 0.0768, 0.5459, 0.0951], ["C", "2a", 0.1337, 0.5347, 0.9268], ["C", "2a", 0.133, 0.9151, 0.0955], ["C", "2a", 0.1863, 0.9484, 0.8046], ["C", "2a", 0.1892, 0.8684, 0.6621], ["C", "2a", 0.3154, 0.0473, 0.8512], ["C", "2a", 0.3219, 0.8778, 0.5746], ["C", "2a", 0.3881, 0.3818, 0.5619], ["C", "2a", 0.4413, 0.1994, 0.0738], ["C", "2a", 0.4492, 0.0604, 0.7674], ["C", "2a", 0.4519, 0.9726, 0.6308], ["H", "2a", -0.01, 0.8294, 0.8769], ["H", "2a", 0.014, 0.9469, 0.31], ["H", "2a", 0.0159, 0.6472, 0.1035], ["H", "2a", 0.0602, 0.1298, 0.5381], ["H", "2a", 0.0733, 0.7397, 0.3675], ["H", "2a", 0.1013, 0.096, 0.233], ["H", "2a", 0.18, 0.5361, 0.2017], ["H", "2a", 0.1643, 0.6125, 0.5154], ["H", "2a", 0.1933, 0.6311, 0.8951], ["H", "2a", 0.2249, 0.4489, 0.9302], ["H", "2a", 0.2644, 0.4016, 0.5921], ["H", "2a", 0.3223, 0.8152, 0.4645], ["H", "2a", 0.3897, 0.2762, 0.5092], ["H", "2a", 0.3974, 0.2566, 0.1727], ["H", "2a", 0.4623, 0.6235, 0.8719], ["H", "2a", 0.449, 0.6345, 0.1947], ["H", "2a", 0.495, 0.2734, 0.9959], ["H", "2a", 0.486, 0.3891, 0.6739], ["O", "2a", 0.0537, 0.7827, 0.6138], ["O", "2a", 0.2552, 0.8439, 0.1517], ["O", "2a", 0.297, 0.1283, 0.9839], ["O", "2a", 0.4106, 0.4859, 0.4422]], "relaxed_in": "r²SCAN+rVV10", "starting_structure": "a measured one from the Crystallography Open Database"}, "ground_state": {"method": "r²SCAN+rVV10", "program": "dft", "energy_above_hull_meV_per_atom": 200, "band_gap_eV": 3.36, "magnetic_order": "none"}, "notes_on_the_results": {"notes": ["Spin–orbit coupling doesn't change the gap in r²SCAN on this structure, and so is taken not to change HSE06's.", "The remaining notes are on the crystal's structure and ground state.", "Its volume ends 5% smaller than in the measured structure from which it began. The calculation leaves out thermal and zero-point expansion."]}, "run_times": {"this_property": ["HSE06 single point with band energies (72 atoms, 8 k-points, bands at 4 k-points): 53 s on 16 vCPUs (Intel Xeon).", "r²SCAN single point, 2 runs (72 atoms): 11 s (16 k-points) and 41 s (60 k-points) on 16 vCPUs (Intel Xeon).", "r²SCAN single point with band energies, 3 runs (72 atoms, 16 k-points): from 29 s (bands at 17 k-points) to 96 s (bands at 69 k-points) on 16 vCPUs (Intel Xeon), summing to 2.8 min.", "r²SCAN+SOC single point with band energies (72 atoms, 16 k-points, with a search for the band edges over many further k-points): 4.8 min on 16 vCPUs (Intel Xeon).", "Together these used 2.5 vCPU-hours.", "Of these, the runs added for a study of the band edges with spin–orbit coupling (methods run: r²SCAN, r²SCAN+SOC) used 2.3 vCPU-hours.", "A calculation may also rest on runs that weren't added for it."]}}